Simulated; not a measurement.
{"formula": "Mg4HfAu5", "space_group": "P4/mmm", "property": "plasma frequency and Fermi velocity", "method": {"name": "r²SCAN", "program": "The DFT code and BoltzTraP2 26.3.1", "known_error": "In our tests on 28 metals, its plasma frequencies missed the measured ones by 13% in the median and were mostly too high, most of all in the magnets Fe and FeSn, at 1.7 and 2.6 times the measured."}, "notes": ["BoltzTraP2 interpolated the bands from 759 irreducible k-points. The sums over the Fermi surface are at 300 K, without spin–orbit coupling. The plasma frequency is Drude's, unscreened. All electrons are taken to have one mean free path λ, which isn't calculated. Correlations that make electrons heavier are left out.", "These are the figures of the magnetic order that is given, and can change much with that order.", "The remaining notes are on the crystal's structure and ground state.", "r²SCAN can give a metal moments that are too large, or that the real one lacks, and can choose the wrong order."], "caution": "The crystal's structure or ground state is in some doubt; see the notes after the results.", "structure": {"cell": {"a": 3.237, "c": 17.048}, "sites": [["Mg", "2g", 0, 0, 0.2075], ["Mg", "2g", 0, 0, 0.4027], ["Hf", "1a", 0, 0, 0], ["Au", "1d", 0.5, 0.5, 0.5], ["Au", "2h", 0.5, 0.5, 0.1065], ["Au", "2h", 0.5, 0.5, 0.3053]], "relaxed_in": "r²SCAN", "starting_structure": "a calculated one from the Alexandria database"}, "values": {"plasma_frequency_eV": 6.69, "rms_fermi_velocity_1e5_m_per_s": 9.62, "resistivity_times_mean_free_path_1e-16_ohm_m2": 11.0, "lowest_plasma_frequency_eV": 5.96, "highest_plasma_frequency_eV": 7.03, "resistivity_times_mean_free_path_along_best_axis_1e-16_ohm_m2": 9.72, "resistivity_times_mean_free_path_along_worst_axis_1e-16_ohm_m2": 15.1, "spin_polarisation_of_current_percent": -4}, "ground_state": {"method": "r²SCAN", "program": "dft", "energy_above_hull_meV_per_atom": 19, "magnetic_order": "ferromagnetic", "kind_of_order_is_decided_in_this_method": false}, "notes_on_the_results": {"notes": ["The plasma frequency is 7.03 eV in the ab plane and 5.96 along c, with a root mean square of 6.69.", "The resistivity times λ is 9.72 × 10⁻¹⁶ Ω m² in the ab plane and 15.1 along c, with a harmonic mean of 11.0.", "The mean plasma frequency is 4.65 eV for the majority spin and 4.82 eV for the minority spin, which add in squares. In these sums the two spins have 0.19 and 0.14 states per eV and atom, with root-mean-square velocities of 8.90 and 10.5 × 10⁵ m/s. With one relaxation time, the current's spin polarisation is 4%, in favour of the minority spin.", "The remaining notes are on the crystal's structure and ground state.", "The magnetic order is undecided, since the lowest states are too close to rank with confidence."]}, "run_times": {"this_property": ["r²SCAN single point with band energies, 8 runs (10 atoms, 484 k-points, spin-polarised): from 13 s (bands at 56 k-points) to 52 s (bands at 320 k-points) on 16 vCPUs (AMD EPYC), summing to 4.1 min.", "BoltzTraP2, band interpolation and Boltzmann transport, 4 runs (10 atoms, 14 bands): from 24 s (128 irreducible k-points) to 32 s (759 irreducible k-points) on 4 vCPUs (Intel Xeon), summing to 1.9 min.", "Together these used 74 vCPU-minutes."]}}